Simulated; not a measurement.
{"formula": "YScTeO6", "space_group": "P-31c", "property": "dielectric response", "method": {"name": "r²SCAN perturbation theory, at 0 K", "program": "dft", "known_error": "In our tests against measurements, in r²SCAN, electronic permittivities under 5, in transition metals' compounds, were typically 10% off (4 crystals), and static ones under 20 were 4% off (85, mostly measured at room temperature)."}, "notes": ["The indices and the reflectance, at normal incidence, hold well below the gap and above the vibrations, and the polarisability is by Clausius and Mossotti's relation. A single permittivity is a mean over directions, and the single index and the reflectance follow from the mean electronic permittivity. The principal indices are listed lowest first, and the birefringence is their spread.", "Tensors have x along a and y in the plane of a and b, and a Born tensor is that of the atom at its site's listed position, with a row for each direction of the field.", "The listed frequencies are harmonic, at Γ and transverse, with each degenerate set given once. Stability away from Γ wasn't calculated.", "The values leave out spin–orbit coupling.", "The remaining notes are on the crystal's structure and ground state.", "The gap in r²SCAN is typically 20 to 30% too narrow, by our tests."], "values": {"static_permittivity": 13.7, "electronic_permittivity": 3.76, "ionic_permittivity": 9.92, "refractive_index": 1.94, "principal_refractive_indices": [1.849, 1.982, 1.982], "birefringence": 0.132, "reflectance_below_the_gap": 0.102, "electronic_polarisability_Å3_per_formula_unit": 13.3, "static_permittivity_tensor": [[14.1, 0, 0], [0, 14.1, 0], [0, 0, 12.7]], "electronic_permittivity_tensor": [[3.93, 0, 0], [0, 3.93, 0], [0, 0, 3.42]], "born_charges_e": [{"site": "Y", "mean": 4.24, "tensor": [[4.06, -0.22, 0], [0.22, 4.06, 0], [0, 0, 4.6]]}, {"site": "Sc", "mean": 3.69, "tensor": [[4.24, 0, 0], [0, 4.24, 0], [0, 0, 2.59]]}, {"site": "Te", "mean": 5.1, "tensor": [[5.52, 0, 0], [0, 5.52, 0], [0, 0, 4.26]]}, {"site": "O", "mean": -2.17, "tensor": [[-2.35, -0.24, 0.3], [-0.17, -2.26, -0.67], [0.3, -0.74, -1.91]]}], "infrared_active_frequencies_cm-1": [136, 145, 178, 186, 206, 276, 321, 357, 418, 468, 481, 566, 600, 640], "permittivity_that_each_adds": [1.4, 0.07, 2.36, 0.54, 0.09, 0.28, 1.69, 0.08, 1.35, 0.58, 0.83, 0.12, 0.3, 0.24], "other_optical_frequencies_cm-1": [112, 138, 157, 224, 250, 309, 338, 342, 359, 379, 435, 488, 516, 578, 586, 587, 649, 709, 711, 734], "highest_polar_longitudinal_frequency_cm-1": 745}, "structure": {"cell": {"a": 5.288, "c": 9.586}, "sites": [["Y", "2b", 0, 0, 0], ["Sc", "2c", "1/3", "2/3", 0.25], ["Te", "2d", "2/3", "1/3", 0.25], ["O", "12i", 0.0255, 0.3697, 0.6379]], "relaxed_in": "r²SCAN", "starting_structure": "a calculated one from the Alexandria database"}, "ground_state": {"method": "r²SCAN", "program": "dft", "energy_above_hull_meV_per_atom": 33, "magnetic_order": "none"}, "notes_on_the_results": {"notes": ["Of the 9.92 that the ions add to the mean permittivity, 2.36 comes from the vibration at 178 cm⁻¹ (kinetic energy 71% Y, 16% O and 11% Te), 1.69 from that at 321 cm⁻¹ (71% O and 25% Sc) and 1.40 from that at 136 cm⁻¹ (31% O, 27% Y, 22% Sc and 20% Te). The polar vibrations' mean frequency, weighted by what each adds and taken over inverse squares, is 219 cm⁻¹.", "The lowest optical vibration's kinetic energy is 50% Te, 33% O and 18% Sc, and the highest one's 81% O and 13% Te.", "The structure's symmetry forbids piezoelectricity."]}, "run_times": {"this_property": ["r²SCAN DFPT Γ-point phonons, permittivity and Born charges with their ground state (18 atoms, 48 k-points, further k-points of its own for the field's response): 38 s on 16 vCPUs (Intel Xeon)."]}}